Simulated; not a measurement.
{"formula": "Fe6GaSi", "space_group": "P4/mmm", "property": "pair of antisites", "of": {"defect": "Ga and Si on each other's sites", "charge": 0}, "method": {"name": "r²SCAN supercell, relaxed in a fixed cell", "program": "dft", "known_error": "It wasn't checked against measurement; in our tests larger cells changed it by up to 0.52 eV, and may change it by more where the two atoms aren't neighbours or leave their sites."}, "notes": ["Two nearby atoms of unlike elements, from among Fe, Ga and Si, were exchanged in a ferromagnetic supercell of 64 atoms that repeats every 9.9 Å, and all atoms were relaxed in the fixed cell.", "An element's sites are numbered in the order in which the structure lists them.", "The remaining notes are on the crystal's structure and ground state.", "r²SCAN puts the magnetic metals Cr, Fe and Co too low in energy beside many of their compounds, so one that has been made can seem unstable, most of all where that element is among its competing phases.", "r²SCAN can give a metal moments that are too large, or that the real one lacks, and can choose the wrong order."], "caution": "Some of these results are doubtful; see the notes after them.", "values": {"energy_to_exchange_two_nearby_atoms_eV": 0.05}, "structure": {"cell": {"a": 4.197, "c": 5.332}, "sites": [["Fe", "1a", 0, 0, 0], ["Fe", "1d", 0.5, 0.5, 0.5], ["Fe", "4i", 0, 0.5, 0.2402], ["Ga", "1b", 0, 0, 0.5], ["Si", "1c", 0.5, 0.5, 0]], "relaxed_in": "r²SCAN", "starting_structure": "a calculated one from the Open Quantum Materials Database"}, "ground_state": {"method": "r²SCAN", "program": "dft", "energy_above_hull_meV_per_atom": 35, "magnetic_order": "ferromagnetic"}, "notes_on_the_results": {"notes": ["Those differ slightly, which adds to the error of any difference between the runs, and can by itself fail a check.", "The cheapest pair is Ga–Si (3.99 Å), whose exchange takes 0.05 eV.", "The mean distance to the atoms that were nearest to each site goes from 2.54 to 2.51 Å with Si on Ga's site (10 Fe, which end at 2.46 to 2.65 Å) and from 2.50 to 2.54 Å with Ga on Si's site (10 Fe, which end at 2.50 to 2.69 Å).", "It changes the crystal's net moment by +0.33 μB.", "A learned potential (PET-OMat) gave DFT its first guesses, and found no other low minimum by pushing the atoms around this pair, leaving aside any in which it goes back. Also relaxed: Fe1–Ga (2.67 Å), 0.47 eV higher; Fe2–Si (2.67 Å), 0.52 eV higher; Fe3–Ga (2.51 Å), 0.62 eV higher; Fe1–Si (2.97 Å), 0.79 eV higher; Fe2–Ga (2.97 Å), 0.84 eV higher. That comparison is only on the relaxation's coarser k-points. A further pair was relaxed only with that potential, which puts Fe3–Si (2.46 Å) higher, though it can misrank them.", "The remaining notes are on the crystal's structure and ground state.", "Another structure of this formula, one built by analogy with a form of Ni₆GaSi, in space group P4/mmm too but with its atoms arranged differently, lies 33 meV per atom below the crystal."]}, "run_times": {"this_property": ["The learned potential PET-OMat, relaxations of a supercell with an antisite pair (64 atoms, 7 defect positions): 31 s on 16 vCPUs (AMD EPYC).", "r²SCAN relaxation in a fixed cell, 7 runs (64 atoms, 3×3×3 k-mesh, spin-polarised): from 79 s to 2.7 min (both of those: 5 steps) on 16 vCPUs (AMD EPYC), summing to 15 min.", "r²SCAN single point, 6 runs (spin-polarised): from 13 s (8 atoms, 1,536 k-points) to 7.8 min (64 atoms, 192 k-points) on 16 vCPUs, summing to 14 min.", "r²SCAN single point (8 atoms, 216 k-points, spin-polarised): 11 s on 4 vCPUs (AMD EPYC).", "r²SCAN single point (64 atoms, 3×3×3 k-mesh, spin-polarised): 8.7 min on 16 vCPUs (AMD EPYC).", "Together these used 10 vCPU-hours.", "Its runs, timed or not, include those on the perfect crystal."]}}